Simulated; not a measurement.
{"property": "capture of carriers at a defect's level", "host": "β-Ga₂O₃", "formula": "Ga2O3", "space_group": "C2/m", "defect": "In on a site of Ga next to Zn on a site of Ga", "symbol": "In_Ga–Zn_Ga", "level": "(+1/0)", "lies_on": "site 1 of Ga's 2 kinds (4 O at a mean 1.84 Å in the crystal) and site 2 of Ga's 2 kinds (6 O at a mean 2.00 Å in the crystal)", "series": ["Capture at the levels of In_Ga–Zn_Ga in β-Ga₂O₃", "Capture at the (+1/0) level of In_Ga in β-Ga₂O₃, alone and with a neighbouring defect", "Capture at the (+1/0) level of Zn_Ga in β-Ga₂O₃, alone and with a neighbouring defect"], "method": "Every value is calculated by DFT, and not measured, in our plane-wave PAW DFT code. Each is under its method's name: the screened hybrid HSE06; DD-r²SCAN, which is r²SCAN with a share of 1/ε∞ = 0.265 of unscreened exact exchange; the middle-range hybrid HISS; or plain r²SCAN, whose gap is too narrow. The cell has 170 sites, on r²SCAN's lattice, with one mean-value k-point and smooth cutoffs centred on 510 eV (HSE06 and HISS) and 540 eV (DD-r²SCAN and r²SCAN). Each charge's start came from a search of many sites, shapes and spins in r²SCAN and HSE06, on an earlier build. HSE06 relaxed those starts. To find two states that a downhill path joins, one charge's structure is then given the other charge and relaxed. Each method relaxed both states at those spins, and followed each along the line through the minima, with closed shells kept unpolarised. Lower electronic states were searched for at both minima's structures, and not at the other points. The points take a looser SCF tolerance than the default, which moved a test's energy by under 0.2 meV. Where the carrier leaves its orbital on the defect, the difference of the two curves is extended as a straight line. Levels have Kumagai and Oba's correction (Phys. Rev. B 89, 195205), and count from that method's own band edges. The ions beyond the cell are added, as a second vibration that a point charge displaces, to the relaxation energies, Huang–Rhys factors, light, barriers and cross-sections. Cross-sections follow Alkauskas, Yan and Van de Walle (Phys. Rev. B 90, 075202), on each method's anharmonic curves. All take HSE06's electron–phonon coupling with the bands within 26 meV of the edge, uncorrected for the cell's charge, and a point charge's Sommerfeld factor at HSE06's harmonic mean mass. That analysis is by our own code. There is no spin–orbit coupling, dispersion term, vibrational entropy or narrowing of the gap by vibrations.", "lab_check": {"result": "This kind missed most of the marks that were set before it was compared with measurements. Only its levels passed. The figures are HSE06's, mostly for Si, Ge and GaN, and no gate oxide or silicon nitride was checked.", "levels": "Passed in HSE06 and DD-r²SCAN, and missed in the other two. 55 of 57 were found, and missed by 0.13 eV on average (10% of the gap), and by up to 0.67. DD-r²SCAN's missed by 0.13, HISS's by 0.18 and r²SCAN's by 0.28. Differences within a host missed by 0.14 eV, which is 90% of their mean size, though those over 0.2 eV had the right sign in 93% of pairs. The only three in oxides (Ga₂O₃ and ZnO) were all about 0.4 eV too shallow (34 to 71% of their depth). HSE06's gaps of GaN and AlN are 8% too narrow, and the other hybrids' 5 to 16% too wide. Oxides' gaps may be further off.", "relaxation_energies": "Missed. 20 were too large by 0.17 eV on average (53% of the measured mean), as an offset and not a factor, and the other hybrids' were larger still. In GaN about 0.07 eV of that comes from how the measured ones are defined. Changes within a host were good to 28%, and those over 0.1 eV had the right sign in 96% of pairs. Ten phonon energies were 37% too low, largely as they leave out the ions beyond the cell.", "light": "Missed. All 16 energies were too low, by 0.45 eV on average (17%; DD-r²SCAN's missed by 12% and HISS's by 11%) and by up to 1.3 in ZnO, though changes over 0.2 eV within a host all had the right sign. Ten widths in GaN were within 11% on average, but their order was unreliable.", "cross_sections": "Missed badly. 30 of 44 got a value. The 16 that release under three times their relaxation energy were off by a median factor of 10, and by up to 10⁵. The other 14 were off by a median factor of about 6,000, and by up to 10¹⁰ or more, nearly all too low, as were all 7 at attractive centres.", "barriers": "Missed. The cross-sections' own had a value for only 11, which missed by 0.02 eV on average, or as much as their size. Of the 16 classical barriers on the curves, 8 were under 0.1 eV, and the rest were 0.12 to 2.3 eV. So a high barrier or a small cross-section here doesn't show that the real capture is slow."}, "known_error": "A random sample, of 69 levels of 25 defects, was repeated in HSE06 in a cell about twice as large, at one k-point. In gaps over 2 eV the levels moved by 0.3% of the gap on average, the relaxation energies by 1.5% of their mean and the barriers by 5% of theirs. In narrower gaps those were 1.3%, 7% and 27%, the last mostly in a few cases. Cross-sections typically moved under twofold, but at worst by over 10⁵ (in Ge). By the later, fuller set of those repeats, about one in nine distances between the minima, and one in seven Huang–Rhys factors, moved by 10% or more. Searching 26 crossings in all coordinates changed their barriers by about 20% of their mean, and lowered 5 by over 0.1 eV. In a small cell, VASP's HSE06 repeated 172 sums of the two relaxation energies to 0.3% of their mean in the wider gaps, and to 0.5% in the narrower. In one more it ended in another electronic state, and was 55% higher. A barrier that rests on an extended curve is rough. Searching 61 defects again, with three times the random moves, found a lower state at 7 of their 183 stable charges (4%).", "definitions": "Q is the mass-weighted distance along the straight line from the higher charge's minimum (x = 0) to the lower's (x = 1). A charge's relaxation energy is its energy at the other's structure above its own minimum. Its phonon energy is from the cell's curvature along Q about that minimum, and its Huang–Rhys factor counts the phonons in its relaxation. A barrier on the curves is the least classical energy at which the two states meet, with the carrier at its band's edge. Tunnelling or a crossing off the line can make a real activation energy far lower, and a repulsive centre's field adds to it. Marcus's is (released − λ)²/4λ, for the mean relaxation energy λ, where the two are within twofold. A capture is inverted if it releases more than the final charge's relaxation energy. Light's energies are vertical ones, between the level and that band's edge. They're given where they lie in the gap and both charges keep the carrier on the defect, and don't show that it glows. A width is at half height, for a Gaussian. It takes one vibration along the line for all those in the cell, and so is narrower than they would give wherever soft and stiff ones both take part. A cross-section is for direct capture by many phonons alone, into one final structure, and is the coefficient over √(3kT/m), with the density-of-states mass. It leaves out capture through excited or hydrogen-like states, other vibrations, Auger capture and light, so a real one can be far larger. The carrier is taken to be in its band, though many oxides trap holes by themselves. A host's atom between the sites, with an empty site beside it, has sometimes just swung aside by about 1 Å, with its bonds whole. A small v is a vacancy.", "notes_with_values_in_HSE06_unless_they_name_another_method": ["In this host HSE06 traps a hole with no defect, about 0.24 eV from its band's edge. So a defect binds one only by as much as its level is deeper than that.", "Some of these results are doubtful; see the notes after them."], "band_gap_eV": {"HSE06": 4.21, "DD-r²SCAN": 5.54, "HISS": 5.39, "r²SCAN": 3.02}, "level_above_valence_band_eV": {"HSE06": 0.69, "DD-r²SCAN": 1.41, "HISS": 1.2, "r²SCAN": -0.03}, "distance_between_the_minima_u½Å": {"HSE06": 2.37, "DD-r²SCAN": 2.59, "HISS": 2.69, "r²SCAN": 2.23}, "longest_move_of_an_atom_Å": {"HSE06": 0.24, "DD-r²SCAN": 0.2, "HISS": 0.19, "r²SCAN": 0.17}, "part_of_each_relaxation_energy_from_ions_beyond_the_cell_eV": 0.3, "states": [{"charge": 1, "net_spin_μB": 2, "structure_in_HSE06": "One In lies on a 6-fold site of Ga, with 6 O at 2.07 to 2.19 Å. One Zn lies on a 4-fold site of Ga, with 4 O at 1.84 to 2.02 Å. Those two atoms are 3.62 Å apart.", "relaxation_is_a_rough_one_from_an_extended_curve_in": "r²SCAN", "relaxation_energy_eV": {"HSE06": 0.92, "DD-r²SCAN": 1.13, "HISS": 1.2, "r²SCAN": 0.67}, "phonon_energy_meV": {"HSE06": 35, "DD-r²SCAN": 33, "HISS": 32, "r²SCAN": 23}, "Huang_Rhys_factor": {"HSE06": 22.0, "DD-r²SCAN": 29.0, "HISS": 32.0, "r²SCAN": 20.0}}, {"charge": 0, "net_spin_μB": 1, "structure_in_HSE06": "One In lies on a 6-fold site of Ga, with 6 O at 2.02 to 2.21 Å. One Zn lies on a 4-fold site of Ga, with 4 O at 1.87 to 2.04 Å. Those two atoms are 3.45 Å apart.", "relaxation_energy_eV": {"HSE06": 1.29, "DD-r²SCAN": 1.36, "HISS": 1.42, "r²SCAN": 0.75}, "phonon_energy_meV": {"HSE06": 38, "DD-r²SCAN": 38, "HISS": 38, "r²SCAN": 25}, "Huang_Rhys_factor": {"HSE06": 30.0, "DD-r²SCAN": 32.0, "HISS": 33.0, "r²SCAN": 21.0}}], "electron_capture": {"reaction": "In_Ga–Zn_Ga(+1) + e⁻ → In_Ga–Zn_Ga(0)", "centre": "attractive", "energy_released_eV": {"HSE06": 3.51, "DD-r²SCAN": 4.13, "HISS": 4.19, "r²SCAN": 3.06}, "barrier_rests_on_an_extended_curve_in": "HSE06, DD-r²SCAN, HISS and r²SCAN", "Marcus's_barrier_eV": {"HSE06": 1.3, "DD-r²SCAN": 1.68, "HISS": 1.58, "r²SCAN": 1.94}, "emitted_light_eV": {"HSE06": 2.22, "DD-r²SCAN": 2.77, "HISS": 2.77, "r²SCAN": 2.31}, "its_width_at_0_K_eV": {"DD-r²SCAN": 0.6, "HISS": 0.6, "r²SCAN": 0.48}, "absorbed_light_that_frees_the_carrier_eV": {"DD-r²SCAN": 5.26}, "doubts_on_the_cross_section": "The coupling along the line is very weak, as it is where symmetry forbids it, so other vibrations, or a band just past the edge, may carry the capture. An attractive centre often captures much faster through its hydrogen-like states.", "direct_multiphonon_cross_section_at_300_K_cm²": {"HSE06": "under 1e-24", "DD-r²SCAN": "under 1e-24", "HISS": "under 1e-24", "r²SCAN": "under 1e-24"}, "in_HSE06": {"coupling_eV_per_u½Å": 0.0016, "coupling_taken_at": "In_Ga–Zn_Ga(0)", "Sommerfeld_factor_at_300_K": 7.7}}, "hole_capture": {"reaction": "In_Ga–Zn_Ga(0) + h⁺ → In_Ga–Zn_Ga(+1)", "centre": "neutral", "energy_released_eV": {"HSE06": 0.69, "DD-r²SCAN": 1.41, "HISS": 1.2, "r²SCAN": -0.03}, "barrier_rests_on_an_extended_curve_in": "DD-r²SCAN and r²SCAN", "barrier_on_the_curves_eV": {"HSE06": 0.02, "DD-r²SCAN": 0.02, "HISS": 0.0}, "Marcus's_barrier_eV": {"HSE06": 0.04, "DD-r²SCAN": 0.01, "HISS": 0.0, "r²SCAN": 0.19}, "emitted_light_eV": {"DD-r²SCAN": 0.28}, "absorbed_light_that_frees_the_carrier_eV": {"HSE06": 1.99, "DD-r²SCAN": 2.77, "HISS": 2.62, "r²SCAN": 0.71}, "doubts_on_the_cross_section": "The coupling was taken at a minimum beyond the stretch over which the curves follow one orbital, so it may be another orbital's.", "direct_multiphonon_cross_section_at_300_K_cm²": {"HSE06": 1.9e-15, "DD-r²SCAN": 2.2e-15, "HISS": 3.9e-15, "r²SCAN": 1.6e-18}, "its_range_among_the_hybrids_in_decades": 0.3, "in_HSE06": {"coupling_eV_per_u½Å": 0.011, "coupling_taken_at": "In_Ga–Zn_Ga(+1)", "Sommerfeld_factor_at_300_K": 1.0, "coefficient_at_300_K_cm³_per_s": 1.1e-08, "cross_section_cm²": {"150 K": 2.7e-15, "450 K": 1.5e-15}, "its_activation_energy_near_300_K_eV": -0.01}}, "agreement_between_methods": {"the_level_lies": {"in the gap's lower half": "HSE06, DD-r²SCAN and HISS", "outside the gap": "r²SCAN"}, "the_lower_barrier_on_the_curves_is": {"the hole's": "HSE06, DD-r²SCAN, HISS and r²SCAN"}, "the_electron's_capture_is": {"inverted": "HSE06, DD-r²SCAN, HISS and r²SCAN"}, "the_hole's_capture_is": {"not inverted": "HSE06, HISS and r²SCAN", "inverted": "DD-r²SCAN"}, "range_of_λ_among_the_hybrids_as_percent_of_its_mean": 16}, "atoms_in_HSE06": {"orbital_that_takes_the_carrier": "By Löwdin's projections at x = 0.5 and one k-point, which can make like atoms differ, it has 60% on O3 (mostly p) and 20% on O11 (mostly p), and 2% on the half of the atoms that is furthest from the defect.", "bonds_and_near_distances_that_change_most_Å_from_+1_to_0": ["O3–O11 2.35 → 2.79", "O3–In1 2.147 → 2.024", "Ga1–O3 1.890 → 1.788", "O3–Zn1 1.989 → 1.893", "Ga2–O11 2.045 → 1.960", "Ga3–O11 1.874 → 1.829", "Ga4–O11 1.882 → 1.837"], "columns": "atom | place at x = 0, in Å from the defect's middle | move to x = 1, in Å | moments at x = 0 and 1, in μB | Bader charges likewise", "nearest_atoms": ["In1 | 1.60 0.78 0.32 | -0.08 0.00 -0.01 | 0.01 0.00 | 2.01 2.01", "Zn1 | -1.60 -0.78 -0.32 | 0.07 0.07 0.00 | 0.03 0.01 | 1.36 1.35", "O1 | -1.82 -0.75 -2.15 | -0.04 -0.01 -0.01 | 0.03 0.01 | -1.31 -1.32", "O2 | -2.81 -0.74 1.13 | 0.02 -0.01 0.00 | 0.00 0.00 | -1.33 -1.33", "O3 | -0.54 0.83 0.20 | 0.06 0.01 -0.20 | 0.64 0.00 | -0.90 -1.32", "O4 | -0.39 -2.32 0.18 | 0.01 0.00 -0.01 | 0.70 0.72 | -0.86 -0.85", "O5 | 1.91 2.44 -0.88 | 0.06 0.01 -0.01 | 0.01 0.00 | -1.33 -1.33", "O6 | 1.86 -0.91 -0.86 | 0.05 -0.01 0.00 | 0.02 0.01 | -1.32 -1.33", "O7 | 3.58 0.77 1.09 | -0.04 0.00 0.00 | 0.00 0.00 | -1.34 -1.34", "O8 | 1.42 2.39 1.79 | -0.02 0.01 0.02 | 0.00 0.00 | -1.34 -1.34", "O9 | 1.45 -0.84 1.79 | -0.02 -0.01 0.02 | 0.00 0.00 | -1.34 -1.34", "Ga1 | -1.48 2.40 -0.27 | 0.07 -0.06 -0.02 | 0.01 0.00 | 1.98 1.98", "O11 | -0.88 0.79 2.52 | -0.05 -0.01 0.24 | 0.25 0.00 | -1.19 -1.34", "Ga2 | -2.92 0.77 2.43 | 0.06 0.00 0.01 | 0.00 0.00 | 2.05 2.05", "Ga3 | 0.07 -0.76 3.01 | -0.02 0.01 0.03 | 0.01 0.00 | 1.98 1.98", "Ga4 | 0.05 2.34 3.04 | -0.02 -0.03 0.02 | 0.00 0.00 | 1.98 1.98"]}, "curves_in_HSE06": {"columns": "x | Q in u½Å | the cell's energy in eV above its own minimum, of In_Ga–Zn_Ga(+1) | of In_Ga–Zn_Ga(0). Brackets mark a point that the curve leaves out, as one charge's electrons are changing their state there or before it, and a dash one that wasn't obtained.", "points": ["-1.49 | -3.53 | 2.644 | –", "-1.16 | -2.74 | 1.444 | –", "-0.80 | -1.91 | 0.634 | –", "-0.43 | -1.01 | 0.164 | (1.345)", "0.00 | 0.00 | 0.000 | (0.996)", "0.25 | 0.59 | 0.049 | 0.569", "0.50 | 1.19 | 0.186 | 0.248", "0.75 | 1.78 | 0.392 | 0.061", "1.00 | 2.37 | 0.628 | 0.000", "1.38 | 3.27 | (0.884) | 0.134", "1.80 | 4.28 | – | 0.591", "2.25 | 5.33 | – | 1.390", "2.72 | 6.46 | – | 2.588"]}, "host_crystal": {"primitive_cell_Å": ["0.0000 3.0398 0.0000", "-1.3888 0.0000 5.6410", "6.1283 -1.5199 0.0022"], "supercell_matrix": [[-2, -2, -1], [-4, 1, 0], [1, -1, -2]], "nearest_image_Å": 12.6, "means_over_directions_in_r²SCAN": {"optical_permittivity": 3.78, "static_permittivity": 11.0, "mean_longitudinal_optical_phonon_meV": 80}, "masses_of_one_band_and_valley_in_HSE06": {"electron": {"density_of_states": 0.27, "harmonic_mean": 0.27}, "hole": {"density_of_states": 3.7, "harmonic_mean": 3.6}}}, "notes_on_the_results": {"notes_with_values_in_HSE06_unless_they_name_another_method": ["This In_Ga–Zn_Ga(0) lies 0.05 eV above the lowest that was found at that charge. The level between the two charges' lowest states is at 0.64 eV from the valence band's edge.", "In the search for starts this pair at +1 lay above its separated parts at every Fermi level, so there it isn't bound, and would last only while they can't move.", "In HSE06 the carrier changes its orbital on the defect between the minima. The curves keep to one orbital, so barriers beyond that change are less sure.", "In r²SCAN the level lies outside the gap, so one of the two charges would give up its carrier to a band."]}, "run_times": ["HSE06 relaxation and search for lower electronic states in our DFT code, 3 runs (170 atoms): 33 to 45 s each on one H100.", "HSE06 in our DFT code: both charges' relaxations, the points of both curves, and the searches for lower electronic states (170 atoms): 286 s on one H100.", "HSE06 relaxation of the perfect supercell, and band edges in the primitive cell, in our DFT code (170 atoms): 19 s on one H200.", "HSE06 electron–phonon couplings with the band edges in our DFT code (170 atoms): 204 s on one H100.", "DD-r²SCAN in our DFT code: both charges' relaxations, the points of both curves, and the searches for lower electronic states (170 atoms): 319 s on one H100.", "DD-r²SCAN relaxation of the perfect supercell, and band edges in the primitive cell, in our DFT code (170 atoms): 17 s on one H200.", "HISS in our DFT code: both charges' relaxations, the points of both curves, and the searches for lower electronic states (170 atoms): 322 s on one H100.", "HISS relaxation of the perfect supercell, and band edges in the primitive cell, in our DFT code (170 atoms): 51 s on one H200.", "r²SCAN in our DFT code: both charges' relaxations, the points of both curves, and the searches for lower electronic states (170 atoms): 1,486 s on 32 vCPUs (AMD EPYC 9755).", "r²SCAN relaxation of the perfect supercell, and band edges in the primitive cell, in our DFT code (170 atoms): 20 s on 32 vCPUs (AMD EPYC)."]}